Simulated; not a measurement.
{"formula": "C2H10CdCl4N2", "space_group": "P2_1/c", "property": "effective masses", "method": {"name": "r²SCAN+rVV10 without spin–orbit coupling or phonons, as the bare bands' conductivity masses, averaged over each edge's carriers at 300 K", "program": "The DFT code and BoltzTraP2 26.3.1", "known_error": "In our tests against HSE06 with spin–orbit coupling, r²SCAN's mean masses were 8% off for the electrons of 12 semiconductors and 13% off for the holes of nine, which were mostly too light."}, "notes": ["The layers lie in the bc plane.", "A carrier's mass is the harmonic mean over directions.", "The distance to the next band is the least at one k-point, among the states within 0.1 eV of the edge.", "Coordinates of k are in the reciprocal axes of the conventional cell.", "The remaining notes are on the crystal's structure and ground state.", "The gap in r²SCAN+rVV10 is typically 20 to 30% too narrow, by our tests."], "values": {"electron_mass_mₑ": 0.61, "electron_masses_by_direction_mₑ": {"at 9° from c": 0.55, "along b": 0.57, "at 9° from the normal to the bc plane": 0.72}, "electron_mass_within_layers_mₑ": 0.56, "electron_density_of_states_mass_mₑ": 0.6, "effective_density_of_conduction_states_at_300_K_per_cm3": 1.2e+19, "conduction_bottom_at": "Γ", "distance_to_the_next_conduction_band_eV": 2.24, "hole_mass_mₑ": 1.5, "hole_masses_by_direction_mₑ": {"at 2° from a": 0.81, "along b": 2.7, "at 2° from the normal to the ab plane": 2.8}, "hole_mass_within_layers_mₑ": 2.7, "hole_density_of_states_mass_mₑ": 2.7, "effective_density_of_valence_states_at_300_K_per_cm3": 1.1e+20, "valence_top_at": "zone-boundary point k = (0.5, 0, 0)", "distance_to_the_next_valence_band_eV": 0.0}, "structure": {"cell": {"a": 8.602, "b": 7.313, "c": 7.235, "beta": 92.7}, "sites": [["N", "4e", 0.2823, 0.0192, 0.4725], ["H", "4e", 0.1923, 0.55, 0.0321], ["H", "4e", 0.2698, 0.4933, 0.8302], ["H", "4e", 0.2714, 0.1575, 0.5016], ["H", "4e", 0.4392, 0.6979, 0.0125], ["H", "4e", 0.4401, 0.535, 0.1944], ["Cd", "2a", 0, 0, 0], ["C", "4e", 0.4349, 0.5521, 0.0443], ["Cl", "4e", 0.0397, 0.7029, 0.2041], ["Cl", "4e", 0.2967, 0.0498, 0.0296]], "relaxed_in": "r²SCAN+rVV10", "starting_structure": "a measured one from the Crystallography Open Database"}, "ground_state": {"method": "r²SCAN+rVV10", "program": "dft", "energy_above_hull_meV_per_atom": 59, "magnetic_order": "none"}, "run_times": {"this_property": ["r²SCAN+rVV10 single point with band energies, 6 runs (38 atoms, 24 k-points): from 6 s (bands at 9 k-points) to 29 s (bands at 320 k-points) on 16 vCPUs (AMD EPYC), summing to 2.0 min.", "BoltzTraP2, band interpolation and Boltzmann transport (38 atoms, 5 bands, 547 irreducible k-points): 14 s on 4 vCPUs (AMD EPYC).", "Together these used 33 vCPU-minutes."]}}